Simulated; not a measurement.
{"formula": "NiWO4", "space_group": "P2/c", "property": "the optical frequencies, with the atoms that move in each", "method": {"name": "lattice dynamics at Γ, starting from the crystal as relaxed in r²SCAN+D3", "program": "our DFT code", "run_in": "r²SCAN+D3", "as_run": ["Our DFT code calculated the vibrations at Γ from displacements in r²SCAN+D3, for the relaxed crystal, in its magnetic order."], "in_general": "The harmonic frequencies at the zone centre of the primitive cell are calculated in the ground state's own method and magnetic order, for a metal or an insulator. They leave out the longitudinal shift, anharmonicity and the rest of the zone, so they can't show that a crystal is stable. Against 15 or more crystals' measurements, r²SCAN's and HSE06's highest frequency was typically 2 or 3% off, more if soft. Our DFT code gives the force constants, or VASP the forces on displaced atoms, from which our own scripts take them. The scripts impose the crystal's symmetry and the acoustic sum rule, and find the modes."}, "notes": ["Our DFT code calculated the vibrations at Γ from displacements in r²SCAN+D3, for the relaxed crystal, in its magnetic order."], "structure": {"cell": {"a": 4.568, "b": 5.645, "c": 4.891, "beta": 89.77}, "sites": [["Ni", "2e", 0, 0.1566, 0.25], ["W", "2f", 0.5, 0.6803, 0.25], ["O", "4g", 0.241, 0.1212, 0.5947], ["O", "4g", 0.2783, 0.3915, 0.0695]], "relaxed_in": "r²SCAN+D3", "starting_structure": "a measured one from the Crystallography Open Database"}, "values": {"lowest_optical_vibration_at_Γ_in_cm⁻¹": 99, "highest_vibration_at_Γ_without_the_longitudinal_shift_in_cm⁻¹": 878}, "notes_on_the_results": {"notes": ["Optical vibrations at Γ in cm⁻¹, each with the element that has the largest share of its kinetic energy: 99 (88% W), 151 (70% W), 178 (47% W), 186 (48% Ni), 205 (70% Ni), 223 (47% Ni), 223 (71% O), 232 (76% Ni), 235 (74% Ni), 263 (63% O), 279 (84% O), 300 (45% Ni), 318 (98% O), 318 (67% O), 334 (87% O), 335 (92% O), 352 (97% O), 375 (98% O), 392 (91% O), 427 (98% O), 452 (99% O), 461 (97% O), 507 (97% O), 509 (99% O), 552 (99% O), 554 (89% O), 667 (97% O), 675 (97% O), 700 (97% O), 737 (91% O), 771 (93% O), 853 (99% O), 878 (97% O). In a polar crystal these are the transverse frequencies.", "Each element's frequency in cm⁻¹, if one of its atoms moved in every primitive cell, all in step, with the other atoms held, as a root mean square over sites and directions: Ni 229, W 245 and O 521. The root mean square of all the frequencies at Γ, with the three acoustic ones as zero, is 447 cm⁻¹."]}, "run_times": {"this_calculation": ["Our DFT code, r²SCAN+D3 finite-difference Γ-point phonons with their ground state (24 atoms, 75 k-points, spin-polarised): 24 min on 16 vCPUs (Intel Xeon)."]}}